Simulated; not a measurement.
{"formula": "AgF", "space_group": "Fm-3m", "property": "the optical frequencies, with the atoms that move in each", "method": {"name": "lattice dynamics at Γ, starting from the crystal as relaxed in vdW-DF-cx", "program": "VASP 6.6.1", "run_in": "vdW-DF-cx", "as_run": ["VASP calculated the vibrations at Γ from displacements in vdW-DF-cx, for the relaxed crystal."], "in_general": "The harmonic frequencies at the zone centre of the primitive cell are calculated in the ground state's own method and magnetic order, for a metal or an insulator. They leave out the longitudinal shift, anharmonicity and the rest of the zone, so they can't show that a crystal is stable. Against 15 or more crystals' measurements, r²SCAN's and HSE06's highest frequency was typically 2 or 3% off, more if soft. Our DFT code gives the force constants, or VASP the forces on displaced atoms, from which our own scripts take them. The scripts impose the crystal's symmetry and the acoustic sum rule, and find the modes."}, "notes": ["VASP calculated the vibrations at Γ from displacements in vdW-DF-cx, for the relaxed crystal."], "structure": {"cell": {"a": 4.913}, "sites": [["Ag", "4a", 0, 0, 0], ["F", "4b", 0.5, 0.5, 0.5]], "relaxed_in": "vdW-DF-cx", "starting_structure": "a measured one from the Crystallography Open Database"}, "values": {"lowest_optical_vibration_at_Γ_in_cm⁻¹": 191, "highest_vibration_at_Γ_without_the_longitudinal_shift_in_cm⁻¹": 191}, "notes_on_the_results": {"notes": ["Optical vibrations at Γ in cm⁻¹: 191 (×3). Its kinetic energy is 85% F and 15% Ag.", "Each element's frequency in cm⁻¹, if one of its atoms moved in every primitive cell, all in step, with the other atoms held, as a root mean square over sites and directions: Ag 74 and F 176. That leaves out the forces between an atom and its own copies, the nearest 3.5 Å away, so an atom that moved alone could be far faster. The root mean square of all the frequencies at Γ, with the three acoustic ones as zero, is 135 cm⁻¹."]}, "run_times": {"this_calculation": ["VASP, vdW-DF-cx forces in one displaced cell for Γ phonons, 2 runs (2 atoms, 19×19×19 k-mesh): 68 to 80 s each on 16 vCPUs (AMD EPYC)."]}}